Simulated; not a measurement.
{"material": "amorphous Sb₂₇Ge₁₄Te₅₉", "family": "selector and phase-change alloys", "design": {"base": "Te", "second": "Ge", "second_percent": 14, "third": "Sb", "third_percent": 27, "fourth": null, "fourth_percent": 0}, "nominal_atomic_percent": {"Ge": 14.0, "Sb": 27.0, "Te": 59.0}, "method": "One cell of this glass, which learned potentials quenched from the melt and DFT then relaxed. One cell's values scatter about the glass's. The melts were cooled under a load, which was chosen to bring six trial glasses near their measured densities. So fast a quench leaves more disorder than a real glass has, and the composition may really crystallise or unmix. VASP then calculated the cells in r²SCAN+rVV10 at one k-point, without spin. A cell counts as relaxed if no force is over 0.15 eV/Å. A learned potential proposes how the ions follow a strain or a field, and directions in which it slides are pinned. That can leave one cell's modulus a fifth too high. The moduli are Voigt's averages, an upper bound. Neighbours are counted within 0.4 Å of the sum of their covalent radii but not across four-membered rings, and their means are over the atoms. The mean bond length averages each kind of bond's median. The formation energy is from the elements' crystals and molecules, whose runs had their own cutoff and k-meshes, with no correction. The electrons' responses are plain r²SCAN's. The spectrum is of independent electrons on a finer mesh, with the empty bands raised by HSE06's shift. Tauc's line is fitted where α is 100,000 to 400,000 per cm. The index is at 1550 nm, from that spectrum alone. The index leaves out the defects' absorption, below the Tauc gap or under 0.25 eV in r²SCAN. A nearly gapless cell's index can be a fifth from the others'.", "check_against_measurements": {"summary": "Against measurements on chalcogenide films and glasses, this method's mean error, and its root-mean-square error in a change, were: density 3% low and 4% (32 cases, and 1 with no value); Young's modulus 14% low and 20% (32 cases); index 7% high and 11% (18 cases); dielectric constant κ 4% high and 24% (8 cases, and 2 with no value); Tauc gap 22% low and 29% (27 cases). Over amorphous materials of all sorts, they were 1% high and 2% for 50 bond lengths, and 1% high and 13% for 53 coordination numbers. Between like materials the Tauc gap did no better than predicting no change. There were too few cases to judge dielectric constant κ. No formation energy or thermal conductivity was compared.", "properties": {"density": {"bar": "met", "least_change_taken_as_resolved": "10%"}, "Young's modulus": {"bar": "missed, with an error in a change of 20%, against a bar of 13% and 44% for predicting no change", "least_change_taken_as_resolved": "22%"}, "refractive index": {"bar": "missed, with an error in a change of 11%, against a bar of 3.5% and 22% for predicting no change", "least_change_taken_as_resolved": "13%"}, "mean bond length": {"bar": "missed, with an error in a change of 2.7% among films, against a bar of 2% and 22% for predicting no change", "least_change_taken_as_resolved": "4%"}, "mean coordination number": {"bar": "missed, with an error in a change of 13% (15% among films), against a bar of 10% and 69% for predicting no change", "least_change_taken_as_resolved": "17%"}}, "failed": {"Tauc gap, between like materials": "an error in a change of 29%, against a bar of 9% and 24% for predicting no change"}}, "atoms_in_the_cell": {"Ge": 14, "Sb": 26, "Te": 58}, "density_g_per_cm3": 5.624, "youngs_modulus_gpa": 20.155, "mean_coordination": 2.612, "mean_bond_length_angstrom": 2.787, "formation_energy_ev_per_atom": 0.01, "refractive_index": 4.515, "tauc_gap_ev": 0.72, "bulk_modulus_gpa": 16.869, "shear_modulus_gpa": 7.747, "hse06_gap_between_levels_at_gamma_ev": 0.892, "failures": ["It gave no response to a field. The electrons didn't reach self-consistency."], "structure_from_the_learned_potential": {"cubic_cell_side_angstrom": 14.876, "positions_angstrom": {"Ge": [[10.474, 11.988, 5.09], [8.447, 14.23, 9.414], [2.611, 3.351, 9.964], [14.482, 1.524, 8.748], [8.299, 10.077, 8.29], [4.49, 5.763, 3.677], [10.938, 6.644, 12.35], [6.618, 2.356, 9.7], [7.499, 10.059, 0.662], [3.545, 3.703, 12.224], [3.485, 11.248, 14.421], [5.604, 2.203, 4.848], [2.03, 3.976, 5.866], [9.498, 13.006, 13.961]], "Sb": [[9.795, 0.093, 7.232], [1.014, 12.687, 3.001], [11.98, 11.566, 1.776], [14.819, 12.561, 10.714], [14.039, 11.304, 6.667], [9.915, 3.946, 5.802], [4.321, 9.81, 7.751], [11.569, 8.41, 5.706], [11.497, 3.626, 14.092], [0.717, 9.243, 1.688], [13.288, 2.454, 4.932], [2.173, 0.483, 3.258], [3.383, 0.369, 7.619], [1.184, 6.716, 11.685], [3.792, 12.389, 2.002], [6.063, 12.259, 11.757], [7.978, 3.892, 2.2], [9.828, 6.24, 8.783], [4.748, 6.387, 9.512], [11.079, 13.935, 11.948], [6.602, 9.766, 4.212], [12.974, 0.515, 1.173], [4.625, 7.353, 1.504], [13.519, 5.699, 2.408], [12.251, 9.325, 9.994], [7.544, 4.23, 13.293]], "Te": [[1.893, 11.73, 5.953], [14.354, 5.063, 5.157], [1.529, 6.602, 2.136], [1.469, 9.674, 13.849], [7.174, 5.142, 10.059], [2.893, 6.761, 5.529], [7.043, 11.958, 2.388], [0.891, 1.002, 6.362], [7.829, 2.089, 6.9], [3.393, 13.012, 12.499], [5.448, 7.309, 6.727], [13.135, 14.034, 9.013], [5.631, 2.169, 12.422], [3.868, 9.574, 3.386], [6.881, 5.179, 4.59], [11.024, 6.24, 3.908], [10.17, 13.773, 1.499], [9.974, 6.334, 14.701], [1.918, 2.939, 14.106], [9.195, 1.449, 10.738], [6.997, 1.356, 2.742], [3.53, 0.185, 0.804], [5.533, 9.12, 10.178], [12.797, 13.016, 4.267], [7.008, 13.771, 13.951], [12.721, 11.661, 12.5], [12.994, 8.315, 1.176], [8.581, 7.793, 6.742], [0.13, 10.043, 9.329], [4.307, 3.414, 7.966], [10.728, 2.377, 3.582], [10.761, 11.25, 7.556], [5.849, 14.245, 9.567], [1.779, 0.926, 10.334], [11.956, 3.061, 7.561], [7.486, 7.804, 2.003], [12.614, 7.064, 8.254], [5.668, 4.497, 0.573], [13.006, 1.142, 13.299], [6.396, 11.48, 6.754], [11.252, 4.27, 11.327], [13.16, 8.029, 12.38], [0.016, 2.388, 2.127], [14.319, 8.992, 5.101], [5.584, 9.728, 13.78], [9.111, 2.166, 14.547], [0.073, 5.015, 13.606], [3.984, 6.244, 12.525], [9.141, 12.064, 10.671], [2.64, 12.555, 8.51], [8.567, 13.691, 5.039], [0.806, 5.108, 9.347], [4.553, 14.455, 5.017], [14.55, 13.09, 0.509], [3.264, 3.471, 3.414], [9.756, 10.351, 14.206], [9.365, 8.15, 10.876], [10.109, 9.967, 3.523]]}}, "structure_relaxed_by_dft": {"cubic_cell_side_angstrom": 15.067, "positions_angstrom": {"Ge": [[10.687, 12.257, 5.234], [8.414, 14.362, 9.616], [2.693, 3.359, 9.975], [14.794, 1.457, 8.917], [8.476, 10.275, 8.363], [4.592, 5.746, 3.832], [10.914, 6.753, 12.448], [6.66, 2.366, 10.019], [7.596, 10.136, 0.693], [3.588, 3.737, 12.262], [3.48, 11.236, 14.538], [5.713, 2.2, 4.915], [2.152, 4.074, 6.182], [9.645, 13.093, 14.221]], "Sb": [[9.874, 0.022, 7.49], [1.091, 12.787, 2.966], [12.387, 11.963, 1.93], [15.051, 12.66, 10.762], [14.277, 11.417, 6.742], [10.117, 3.956, 6.132], [4.491, 10.01, 7.789], [11.682, 8.667, 5.681], [11.613, 3.687, 14.23], [0.921, 8.944, 1.585], [13.625, 2.69, 4.953], [2.221, 0.421, 3.257], [3.424, 0.311, 7.657], [1.115, 6.769, 11.776], [3.797, 12.506, 1.873], [6.177, 12.359, 12.035], [8.109, 3.957, 2.284], [9.929, 6.382, 8.795], [4.739, 6.51, 9.622], [11.158, 14.034, 12.147], [6.723, 9.857, 4.214], [13.244, 0.755, 1.231], [4.66, 7.384, 1.65], [13.075, 5.613, 2.482], [12.428, 9.41, 10.15], [7.68, 4.403, 13.498]], "Te": [[1.881, 11.892, 5.981], [14.609, 5.362, 4.908], [1.917, 6.367, 1.602], [1.392, 9.762, 13.931], [7.182, 5.198, 10.154], [3.022, 6.769, 5.708], [7.185, 12.043, 2.416], [0.944, 1.003, 6.438], [8.059, 2.12, 7.041], [3.424, 12.951, 12.578], [5.588, 7.462, 6.83], [13.388, 14.194, 9.122], [5.667, 2.218, 12.663], [3.967, 9.648, 3.518], [7.019, 5.169, 4.719], [10.898, 6.457, 4.081], [10.449, 13.971, 1.501], [9.785, 6.479, 14.742], [1.852, 3.053, 14.088], [9.133, 1.441, 10.957], [7.05, 1.42, 2.706], [3.491, 0.096, 0.763], [5.338, 9.213, 10.376], [13.019, 13.326, 4.443], [7.154, 13.919, 14.215], [12.966, 11.901, 12.613], [13.285, 8.198, 1.314], [8.676, 7.999, 6.802], [0.124, 10.074, 9.41], [4.33, 3.417, 7.888], [10.996, 2.606, 3.731], [10.882, 11.504, 7.728], [5.821, 14.36, 9.898], [1.942, 0.868, 10.427], [12.337, 3.111, 7.629], [7.744, 7.977, 2.14], [12.705, 7.143, 8.406], [5.812, 4.63, 0.605], [13.07, 1.266, 13.503], [6.611, 11.702, 6.891], [11.168, 4.343, 11.482], [13.173, 8.07, 12.608], [0.071, 2.626, 2.025], [14.386, 9.258, 4.963], [5.641, 9.707, 14.026], [9.196, 2.299, 14.79], [14.999, 5.05, 13.643], [3.874, 6.316, 12.591], [9.219, 12.203, 10.864], [2.659, 12.683, 8.537], [8.807, 13.996, 5.13], [0.793, 5.059, 9.438], [4.54, 14.664, 4.991], [14.724, 13.429, 0.557], [3.368, 3.413, 3.759], [9.832, 10.443, 14.392], [9.458, 8.288, 10.877], [10.272, 10.258, 3.674]]}}, "run_times": ["melt and quench on a learned NEP in LAMMPS, and an anneal on PET-MAD-S 1.6, 6 runs (98 to 102 atoms): 816 to 1,701 s each on 4 vCPUs (AMD EPYC, Intel Xeon).", "r²SCAN+rVV10 relaxation in VASP, 6 runs (98 to 102 atoms): 689 to 1,761 s each on 16 vCPUs (AMD EPYC, Intel Xeon).", "r²SCAN response to a field in VASP, with no result, 3 runs: 121 to 8,511 s each on 16 vCPUs (AMD EPYC, Intel Xeon).", "r²SCAN+rVV10 elastic constants in VASP, 6 runs (98 to 102 atoms): 782 to 1,614 s each on 16 vCPUs (AMD EPYC, Intel Xeon).", "HSE06 levels in VASP, 4 runs (98 to 102 atoms): 156 to 253 s each on 16 vCPUs (AMD EPYC).", "r²SCAN optical spectrum in VASP, 4 runs (98 to 102 atoms): 472 to 986 s each on 16 vCPUs (AMD EPYC).", "r²SCAN response to a field in VASP (102 atoms): 9,580 s on 16 vCPUs (AMD EPYC).", "r²SCAN+rVV10 force constants in VASP (102 atoms): 802 s on 16 vCPUs (Intel Xeon)."]}